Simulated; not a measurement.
{"formula": "HgCdS2", "space_group": "P2_1/m", "property": "refractive index and optical absorption", "method": {"name": "r²SCAN+rVV10 by independent particles, moved to HSE06's gap, without excitons, local fields, phonons or spin–orbit coupling", "program": "dft", "known_error": "In our tests on 54 crystals with direct gaps over 1.2 eV, it missed the refractive index measured below the gap by 3% on average, while Abbe numbers were about a quarter too high, and absorption near the edge was often only half the measured."}, "notes": ["Local fields would lower the index and the absorption most for light polarised perpendicular to its layers. In our tests on four layered semiconductors, that index less the one within the layers was 0.2 to 0.6 too high, so a large birefringence may be half the real one, and a small one many times too small or of the wrong sign. If p, d or f levels of Hg form a band edge, spin–orbit coupling mixes them, which can shrink the spread between polarisations.", "The onsets share the error of HSE06's gap. In our tests on 150 semiconductors to which it gave 1 to 4 eV, HSE06 missed the measured gap by 0.3 eV on average, and was up to about 1 eV too narrow in ionic ones.", "The remaining notes are on the crystal's structure and ground state.", "Without spin–orbit coupling, a narrow gap in r²SCAN+rVV10 of a compound of Sb, Te, Hg or Tl can be too wide as well as too narrow."], "caution": "Some of these results are doubtful; see the notes after them.", "structure": {"cell": {"a": 6.265, "b": 3.986, "c": 7.784, "beta": 94.04}, "sites": [["Hg", "2e", -0.0606, 0.25, 0.2155], ["Cd", "2e", 0.5455, 0.25, 0.7134], ["S", "2e", 0.2573, 0.25, 0.9148], ["S", "2e", 0.2679, 0.25, 0.406]], "relaxed_in": "r²SCAN+rVV10", "starting_structure": "a calculated one from the Alexandria database"}, "values": {"refractive_index_at_long_wavelengths": 2.63, "electronic_permittivity": 6.93, "refractive_index_at_589_nm": 2.91, "refractive_index_at_589_nm_by_polarisation": {"at 31° from c": 2.57, "along b": 2.96, "at 35° from a": 3.19}, "birefringence_at_long_wavelengths": 0.355, "birefringence_at_589_nm": 0.621, "abbe_number": null, "onset_of_direct_absorption_at_1_per_μm_eV": 1.46, "onset_above_band_gap_eV": 0.03, "onset_of_direct_absorption_at_10_per_μm_eV": 2.54, "direct_absorption_at_589_nm_per_μm": 4.8, "efficiency_of_an_ideal_solar_cell_0.5_μm_thick_by_direct_absorption_percent": 30.5}, "ground_state": {"method": "r²SCAN+rVV10", "program": "dft", "energy_above_hull_meV_per_atom": 104, "magnetic_order": "none"}, "notes_on_the_results": {"notes": ["Every transition is moved up by 0.54 eV, which makes the least direct gap 1.43 eV, as in HSE06. That is also its band gap.", "The transition across r²SCAN+rVV10's least direct gap, at Γ, is allowed: its Kane energy 2|p|²/m is 2.32 eV, as a mean over polarisations.", "Some polarisation reaches 1 per μm at 1.43 eV, and at 2.45 eV all of them do, a spread of 1.02 eV. The first polarisation lies along b and the last at 28° from c, 90° apart.", "Up to 8 eV, the mean ε₂, smoothed by 0.1 eV, has peaks of 8.8 at 4.9 eV, 8.2 at 5.9 eV and 6.2 at 7.5 eV.", "Light of 589 nm lies above the direct gap, so the index there is the real part of a complex one, which we haven't tested and which can change fast with the wavelength. The mean index rises by 0.1894 from 656 to 486 nm, for an Abbe number of 10.1, which doesn't count, since the crystal absorbs at or near those wavelengths.", "Sunlight (AM1.5G) offers 31.6 mA/cm² above the band gap of 1.43 eV, of which a film 500 nm thick on a mirror, with no reflection at its front, absorbs 29.2. With only the radiative loss of a perfect absorber with that gap, a film's efficiency would be 30.5%.", "The remaining notes are on the crystal's structure and ground state.", "The crystal's relaxation moved far from the starting structure.", "Another structure of this formula, one built by analogy in space group P-4m2, lies 78 meV per atom below the crystal."]}, "run_times": {"this_property": ["HSE06 single point with band energies (8 atoms, 80 k-points, bands at 2 k-points): 18 s on 16 vCPUs (AMD EPYC).", "r²SCAN+rVV10 single point with independent-particle optics (8 atoms, 180 k-points, 89 bands, k·p interpolation between the k-points): 40 s on 4 vCPUs (AMD EPYC).", "r²SCAN+rVV10 single point with independent-particle optics (8 atoms, 180 k-points, 1 k-point for the optics, 13 empty bands): 21 s on 4 vCPUs (AMD EPYC).", "Together these used 8.9 vCPU-minutes."]}}